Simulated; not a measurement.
{"formula": "Sc2Ru5GeB2", "space_group": "P4/mbm", "property": "optical response and colour of a metal", "method": {"name": "r²SCAN", "program": "dft", "known_error": "In our tests on 21 metals, its reflectance near 633 nm missed the measured one by 4 percentage points in the median, but by 19 to 28 in copper, TiN and AuAl₂, and in an earlier test by 38 in VN."}, "notes": ["The spectrum is that of independent particles, without local fields or spin–orbit coupling. The free electrons' damping isn't calculated, but taken as 0.1 eV. The transitions between bands are smeared by 0.1 eV, and their lifetimes, which would smooth peaks and dips, are left out.", "A reflectance is a flat surface's at normal incidence, and the colour is that of its mirror reflection in daylight. They and ε are means over polarisations. The film is free-standing and has that mean ε, and the sunlight is AM1.5G. The sphere is far smaller than the wavelength, and a value for a range is a mean over photon energy. The dip is the lowest clear local minimum from 390 to 750 nm, and its place is only rough.", "The lowest plasmon is taken as the first energy at which ε₁ rises through zero with an ε₂ under 2, or under 5 if that zero is sharp. The strongest peak of energy loss can lie far higher. Over 8 eV ε₁ often grazes zero, so the plasmon can be many eV wide, and another zero could have counted. Its energy hasn't been tested against measurement."], "structure": {"cell": {"a": 9.3, "c": 3.011}, "sites": [["Sc", "4g", 0.1742, 0.6742, 0], ["Ru", "2c", 0, 0.5, 0.5], ["Ru", "8j", 0.0708, 0.2132, 0.5], ["Ge", "2a", 0, 0, 0], ["B", "4g", 0.3758, 0.8758, 0]], "relaxed_in": "r²SCAN", "starting_structure": "a calculated one from the Alexandria database"}, "values": {"unscreened_plasma_energy_of_free_electrons_eV": 3.82, "least_unscreened_plasma_energy_over_polarisations_eV": 2.59, "polarisation_of_plasmon_and_onset": "along c", "lowest_plasmon_eV": 21.9, "interband_onset_eV": null, "reflectance_percent": {"450 nm": 44, "550 nm": 38, "633 nm": 44, "650 nm": 45}, "permittivity_at_633_nm": {"ε1": 3.4, "ε2": 14}, "dip_in_reflectance": {"wavelength_nm": 530, "reflectance_percent": 38}, "interband_ε2": {"0.5 eV": 80, "0.75 eV": 46, "1 eV": 31, "1.25 eV": 19, "1.5 eV": 13, "2 eV": 13, "3 eV": 18, "5 eV": 13}, "colour_CIELAB": {"L*": 69, "a*": 6, "b*": -5, "C*": 7}, "sunlight_absorbed_by_an_opaque_piece_percent": 47, "daylight_through_a_10_nm_film_percent": 35, "width_of_hyperbolic_range_eV": 0.0, "absorption_of_a_small_sphere_in_water_um2_per_um3": {"400 to 700 nm": 11, "700 to 1350 nm": 7.7}, "mean_interband_ε2_from_800_to_2500_nm": 35}, "ground_state": {"method": "r²SCAN", "program": "dft", "energy_above_hull_meV_per_atom": 0, "magnetic_order": "none"}, "notes_on_the_results": {"notes": ["The free electrons' plasma energy is 3.82 eV (2.6 across c and 5.5 along c). The plasmon is given for light polarised along c, where the crystal conducts best. That polarisation's ε₁ first rises through zero at 1.43 eV, but with an ε₂ of 7.8 that is too damped to count as a plasmon. The lowest zero that is sharp, or has little loss, is the plasmon at 21.90 eV.", "Up to 8 eV, the mean ε₂ of the transitions between bands has a local peak of 21 at 3.2 eV. For light polarised along c, the ε₂ of the transitions between bands is already over 1 at 0.3 eV, the lowest energy that is looked at, so no onset is given. A clear window, in which it stays under 1 just above the plasmon, is looked for only where the plasmon lies under 5 eV.", "At 633 nm, depending on the polarisation, it reflects 47% across c and 39% along c, a contrast of 7 points by the unrounded values.", "Between 0.5 and 5 eV, a small sphere of it in water absorbs with its most prominent peak at 2.08 eV, where its cross-section for each volume is 13 μm² per μm³ and ε is 3.0 + 12i for the polarisation that absorbs most. By 5 eV that cross-section has risen further, to 41. The sphere's plasmon needs ε₁ near −3.5 and a small ε₂.", "From 3.90 eV to 4.46 eV, ε₁ is negative for one polarisation and positive for another, and that is the widest of several such stretches. But to count as hyperbolic it has to be larger in size than ε₂ in both, and no such range is 0.05 eV wide. Within that stretch it comes nearest at 4.14 eV, where ε is 1.4 + 16i across c and −1.5 + 17i along c."]}, "run_times": {"this_property": ["r²SCAN single point with independent-particle optics (20 atoms, 224 k-points, 112-point k-mesh for the optics, 278 bands, k·p interpolation between the k-points): 5.5 min on 4 vCPUs (Intel Xeon)."]}}